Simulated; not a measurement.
{"formula": "Sr2CuZn4Ge3", "space_group": "P-4m2", "property": "electric field gradients and quadrupole couplings", "method": {"name": "r²SCAN", "program": "dft", "known_error": "In our tests on 74 crystals, 83 quadrupole couplings of various elements lay typically 10% from the measured ones, and within 25% four times in five, though small ones can be far off."}, "notes": ["The gradients are for atoms at rest. Vzz is the tensor's principal value of largest size. A coupling is the size of eQVzz/h, for the isotope's tabulated quadrupole moment Q (Stone, IAEA, INDC(NDS)-0833, 2021). A site's number counts its element's sites in the structure's order."], "caution": "Some of these results are doubtful; see the notes after them.", "values": {"sites": {"Sr": {"Vzz_1e21_V_per_m2": -2.71, "asymmetry": 0.72, "isotope": "87Sr", "quadrupole_coupling_size_MHz": 20.0, "highest_NQR_line_MHz": 3.19}, "Cu": {"Vzz_1e21_V_per_m2": -1.14, "asymmetry": 0.0, "Vzz_axis": "along c", "isotope": "63Cu", "quadrupole_coupling_size_MHz": 6.06, "highest_NQR_line_MHz": 3.03}, "Zn1": {"Vzz_1e21_V_per_m2": -2.27, "asymmetry": 0.0, "isotope": "67Zn", "quadrupole_coupling_size_MHz": 6.69, "highest_NQR_line_MHz": 2.01}, "Zn2": {"Vzz_1e21_V_per_m2": -2.1, "asymmetry": 0.0, "isotope": "67Zn", "quadrupole_coupling_size_MHz": 6.2, "highest_NQR_line_MHz": 1.86}, "Zn3": {"Vzz_1e21_V_per_m2": -0.88, "asymmetry": 0.79, "isotope": "67Zn", "quadrupole_coupling_size_MHz": 2.61, "highest_NQR_line_MHz": 0.715}, "Ge1": {"Vzz_1e21_V_per_m2": -9.37, "asymmetry": 0.0, "isotope": "73Ge", "quadrupole_coupling_size_MHz": 44.4, "highest_NQR_line_MHz": 7.4}, "Ge2": {"Vzz_1e21_V_per_m2": 1.35, "asymmetry": 0.02, "isotope": "73Ge", "quadrupole_coupling_size_MHz": 6.41, "highest_NQR_line_MHz": 1.07}}}, "structure": {"cell": {"a": 4.268, "c": 10.717}, "sites": [["Sr", "2g", 0, 0.5, 0.2485], ["Cu", "1a", 0, 0, 0], ["Zn", "1c", 0.5, 0.5, 0.5], ["Zn", "1d", 0, 0, 0.5], ["Zn", "2g", 0, 0.5, 0.8735], ["Ge", "1b", 0.5, 0.5, 0], ["Ge", "2g", 0, 0.5, 0.637]], "relaxed_in": "r²SCAN", "starting_structure": "a calculated one from the Alexandria database"}, "ground_state": {"method": "r²SCAN", "program": "dft", "energy_above_hull_meV_per_atom": 47, "magnetic_order": "none"}, "notes_on_the_results": {"notes": ["At Cu, a coarser mesh of k-points changes the gradient by 10%.", "By Löwdin's projections, Cu's d orbitals hold 9.80 electrons, and dxy + dx²−y² − (dxz + dyz)/2 − dz² is +0.01, with z along the axis of Vzz. These counts move charge from anions to cations, so they compare only between sites with like neighbours, and to about 0.03 electron. A positive imbalance makes Vzz more positive, but uneven p orbitals, which aren't counted, often outweigh it.", "At Sr, Zn1, Zn2, Zn3, Ge1 and Ge2, a coarser mesh of k-points may change the gradient by up to a quarter, or by 0.04 × 10²¹ V/m² where it is small."]}, "run_times": {"this_property": ["r²SCAN single point with electric field gradients (10 atoms, 1,960 k-points): 33 s on 16 vCPUs (AMD EPYC).", "r²SCAN single point with electric field gradients (10 atoms, 968 k-points): 39 s on 4 vCPUs (AMD EPYC).", "r²SCAN single point (10 atoms, 432 k-points): 40 s on 4 vCPUs (AMD EPYC).", "Together these used 14 vCPU-minutes."]}}